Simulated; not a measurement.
{"formula": "V2Ni8Pd", "space_group": "P-1", "property": "relaxed structure and formation energy", "method": {"name": "r²SCAN", "program": "dft", "known_error": "On alloys and other crystals with few anions or none in our tests, it missed measured formation enthalpies by 0.05 eV per atom and volumes by 1.5% on average. Its competing phases and elements may have used any of our builds. Put on one zero, their energies agreed within 0.13 meV per atom in nine of ten, but about one magnetic run in fifty ended in another state."}, "notes": ["A learned potential took the relaxation's first steps, and DFT finished it. No distortion of lower symmetry was looked for, except any that an order of spins or orbitals brings, so the crystal may be unstable against one.", "The hull is built from a list of measured and predicted phases of these elements, in the same method. Most of those were relaxed by a learned potential and then loosely by DFT, which in a few left the potential's cell as it was.", "In our tests the cohesive energies of 22 transition metals missed by 0.4 eV per atom on average, and a compound carries its elements' errors in proportion.", "The states at the Fermi level are averaged over about 0.1 eV.", "A label such as Ni1 counts that element's sites, in the structure's order.", "The formation energy is relative to bcc V, ferromagnetic fcc Ni and fcc Pd (ferromagnetic in r²SCAN, unlike the real metal; the moments lower that metal by about 10 meV per Pd atom).", "Our list of phases has no other structure of this formula, so none was compared."], "structure": {"cell": {"a": 4.327, "b": 5.641, "c": 5.654, "alpha": 107.36, "beta": 105.23, "gamma": 98.19}, "sites": [["V", "2i", 0.1071, 0.7973, 0.3658], ["Ni", "2i", 0.192, 0.6316, 0.7267], ["Ni", "2i", 0.2751, 0.4599, 0.094], ["Ni", "2i", 0.3558, 0.2709, 0.4553], ["Ni", "2i", 0.4462, 0.0906, 0.8045], ["Pd", "1a", 0, 0, 0]], "relaxed_in": "r²SCAN", "before_relaxation": {"source": "a calculated one from the Alexandria database", "space_group": "P-1", "cell": {"a": 4.38, "b": 5.707, "c": 5.718, "alpha": 107.34, "beta": 105.2, "gamma": 98.18}, "sites": [["V", "2i", 0.1066, 0.7983, 0.3656], ["Ni", "2i", 0.1913, 0.6314, 0.7264], ["Ni", "2i", 0.2746, 0.46, 0.0943], ["Ni", "2i", 0.3557, 0.2702, 0.4554], ["Ni", "2i", 0.4459, 0.0902, 0.8042], ["Pd", "1a", 0, 0, 0]]}}, "values": {"formation_energy_eV_per_atom": -0.094, "energy_above_hull_meV_per_atom": 77, "cohesive_energy_eV_per_atom": 4.7, "band_gap_eV": 0.0, "states_at_fermi_level_per_eV_per_atom": 0.84, "unenhanced_sommerfeld_coefficient_mJ_per_K2_per_mol_of_atoms": 1.99, "density_g_per_cm3": 9.12, "volume_Å3_per_atom": 11.22, "magnetic_order": "none", "dimensions_of_bonding": 3, "is_polar": false, "nearest_neighbours_Å": {"V–Ni": 2.4, "Ni–Pd": 2.5}, "neighbours": {"V": "10 Ni at 2.40 to 2.58 Å, 1 Pd at 2.62 Å and 1 V at 2.77 Å [cuboctahedron]", "Ni1": "2 V at 2.41 and 2.45 Å, 9 Ni at 2.46 to 2.56 Å and 1 Pd at 2.58 Å [cuboctahedron]", "Ni2": "2 V at 2.40 and 2.53 Å, 9 Ni at 2.46 to 2.57 Å and 1 Pd at 2.53 Å [cuboctahedron]", "Ni3": "3 V (1 at 2.41, 1 at 2.50 and 1 at 2.58 Å), 8 Ni at 2.45 to 2.54 Å and 1 Pd at 2.50 Å [cuboctahedron]", "Ni4": "3 V (1 at 2.45, 1 at 2.46 and 1 at 2.58 Å), 7 Ni at 2.45 to 2.66 Å and 2 Pd at 2.53 and 2.55 Å [cuboctahedron]", "Pd": "10 Ni at 2.50 to 2.58 Å and 2 V at 2.62 Å [cuboctahedron]"}, "lowest_mixture_of_other_formulas": [{"formula": "VNi3", "space_group": "I4/mmm", "share_of_atoms": 0.654, "formation_energy_eV_per_atom": -0.223, "structure_is_from": "the Materials Project"}, {"formula": "Ni", "share_of_atoms": 0.236}, {"formula": "VPd5", "space_group": "Cmmm", "share_of_atoms": 0.109, "formation_energy_eV_per_atom": -0.224, "structure_is_from": "Alexandria"}], "energy_above_that_mixture_meV_per_atom": 77}, "notes_on_the_results": {"notes": ["No lower state came from starting with parallel or opposed spins."]}, "run_times": {"relaxation_and_ground_state": ["The learned potential PET-OMat, first guess at the structure, which DFT may not use (11 atoms): 8 s on 4 vCPUs (Intel Xeon).", "r²SCAN single point (11 atoms, 80 k-points, spin-polarised): 34 s on 4 vCPUs (AMD EPYC).", "r²SCAN single point, 21 runs: from 11 s (11 atoms, 378 k-points, light settings) to 94 s (22 atoms, 192 k-points, spin-polarised, light settings) on 16 vCPUs, summing to 11 min.", "r²SCAN relaxation (11 atoms, 324 k-points, 6 steps): 18 s on 16 vCPUs (AMD EPYC).", "r²SCAN single point with band energies (11 atoms, 378 k-points, bands at 914 k-points): 38 s on 16 vCPUs (AMD EPYC).", "Together these used 3.2 vCPU-hours."]}}